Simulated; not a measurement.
{"formula": "Ba2Rh3AgSn4", "space_group": "P-4m2", "property": "Bader charges", "method": {"name": "r²SCAN, with Bader's analysis of the density", "program": "our DFT code", "known_error": "In our tests on over 100 crystals, our DFT code's and VASP's mean charges of an element differed by 0.01 e in the median, and by about 0.3 e at most, in perchlorates, where our DFT code's match a calculation with all the electrons."}, "notes": ["Sites are numbered by element in the order of the structure's list, and are given only where an element's atoms differ by 0.05 e or more.", "A Bader charge is not an oxidation state: in a salt it's usually smaller, and in an alloy it also counts how the atoms share the space.", "Our own script averages the atoms' charges, and gives any maximum of the density on a bond between two like atoms of a non-metal or metalloid to those atoms.", "Electrons between the atoms, as in an electride, count as an atom's unless the density has a maximum there.", "The values leave out spin–orbit coupling."], "values": {"mean_charges_e": {"Ba": 1.27, "Rh": -0.93, "Ag": -0.42, "Sn": 0.17}, "charges_of_unlike_sites_e": {"Rh1": -0.78, "Rh2": -1.0, "Sn1": 0.24, "Sn2": 0.24, "Sn3": 0.09}, "mean_basin_volumes_Å3": {"Ba": 25.7, "Rh": 24.3, "Ag": 22.0, "Sn": 23.7}}, "structure": {"cell": {"a": 4.76, "c": 10.643}, "sites": [["Ba", "2g", 0, 0.5, 0.246], ["Rh", "1a", 0, 0, 0], ["Rh", "2g", 0, 0.5, 0.6211], ["Ag", "1b", 0.5, 0.5, 0], ["Sn", "1c", 0.5, 0.5, 0.5], ["Sn", "1d", 0, 0, 0.5], ["Sn", "2g", 0, 0.5, 0.8722]], "relaxed_in": "r²SCAN", "starting_structure": "a calculated one from the Alexandria database"}, "ground_state": {"method": "r²SCAN", "program": "our DFT code", "energy_above_hull_meV_per_atom": 58, "magnetic_order": "none"}, "run_times": {"this_property": ["Our DFT code, r²SCAN single point with Bader charges (10 atoms, 384 k-points): 44 s on 4 vCPUs (AMD EPYC)."]}}